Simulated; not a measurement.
{"formula": "AgAsTeO6", "space_group": "P-31c", "property": "dielectric response", "method": {"name": "r²SCAN perturbation theory, at 0 K", "program": "dft", "known_error": "In our tests against measurements, in r²SCAN, electronic permittivities under 5, in transition metals' compounds, were typically 10% off (4 crystals), and static ones under 20 were 4% off (85, mostly measured at room temperature)."}, "notes": ["In our tests on crystals that have gaps under 1.5 eV and no Pb or Bi, the electronic permittivity was up to 40% off.", "The indices and the reflectance, at normal incidence, hold well below the gap and above the vibrations, and the polarisability is by Clausius and Mossotti's relation. A single permittivity is a mean over directions, and the single index and the reflectance follow from the mean electronic permittivity. The principal indices are listed lowest first, and the birefringence is their spread.", "Tensors have x along a and y in the plane of a and b, and a Born tensor is that of the atom at its site's listed position, with a row for each direction of the field.", "The listed frequencies are harmonic, at Γ and transverse, with each degenerate set given once. Stability away from Γ wasn't calculated.", "The values leave out spin–orbit coupling.", "The remaining notes are on the crystal's structure and ground state.", "r²SCAN puts Cu's and Ag's filled d levels too high, so such a compound's gap is typically 0.8 to 1.5 eV too narrow, and can close."], "caution": "Some of these results are doubtful; see the notes after them.", "structure": {"cell": {"a": 5.023, "c": 10.606}, "sites": [["Ag", "2b", 0, 0, 0], ["As", "2c", "1/3", "2/3", 0.25], ["Te", "2d", "2/3", "1/3", 0.25], ["O", "12i", 0.0135, 0.3848, 0.1504]], "relaxed_in": "r²SCAN", "starting_structure": "a calculated one from the Alexandria database"}, "values": {"static_permittivity": 9.29, "electronic_permittivity": 4.01, "ionic_permittivity": 5.27, "refractive_index": 2.0, "principal_refractive_indices": [1.877, 2.063, 2.063], "birefringence": 0.186, "reflectance_below_the_gap": 0.112, "electronic_polarisability_Å3_per_formula_unit": 13.9, "static_permittivity_tensor": [[10.9, 0, 0], [0, 10.9, 0], [0, 0, 6.14]], "electronic_permittivity_tensor": [[4.26, 0, 0], [0, 4.26, 0], [0, 0, 3.52]], "born_charges_e": [{"site": "Ag", "mean": 1.43, "tensor": [[1.3, -0.02, 0], [0.02, 1.3, 0], [0, 0, 1.69]]}, {"site": "As", "mean": 4.25, "tensor": [[5.09, 0, 0], [0, 5.09, 0], [0, 0, 2.57]]}, {"site": "Te", "mean": 4.65, "tensor": [[5.47, 0, 0], [0, 5.47, 0], [0, 0, 3.03]]}, {"site": "O", "mean": -1.72, "tensor": [[-2.22, -0.53, 0.05], [-0.48, -1.73, -0.25], [0.1, -0.25, -1.21]]}], "infrared_active_frequencies_cm-1": [64, 78, 105, 167, 232, 288, 331, 375, 482, 528, 596, 598, 665, 705], "permittivity_that_each_adds": [0.0, 1.06, 0.62, 0.01, 0.04, 0.0, 1.6, 0.24, 0.21, 1.22, 0.1, 0.0, 0.15, 0.02], "other_optical_frequencies_cm-1": [35, 80, 113, 164, 237, 290, 327, 329, 335, 376, 480, 530, 590, 607, 659, 660, 689, 690, 701, 720], "highest_polar_longitudinal_frequency_cm-1": 717}, "ground_state": {"method": "r²SCAN", "program": "dft", "energy_above_hull_meV_per_atom": 0, "magnetic_order": "none"}, "notes_on_the_results": {"notes": ["The k-mesh may be coarse for the vibrations. It wasn't refined further, since a small error in their forces would change the static permittivity by under 4%.", "The least direct gap is only 0.86 eV in r²SCAN, whose gaps are usually too narrow, so the electronic permittivity and the figures that grow with it may be too large. In our tests r²SCAN's ε∞ was 7% above measurement in GaAs, but 29% in Cu₂O, whose band edge has d states.", "Of the 5.27 that the ions add to the mean permittivity, 1.60 comes from the vibration at 331 cm⁻¹ (kinetic energy 79% O and 20% Te), 1.22 from that at 528 cm⁻¹ (89% O) and 1.06 from that at 78 cm⁻¹ (73% Ag and 11% Te). The polar vibrations' mean frequency, weighted by what each adds and taken over inverse squares, is 144 cm⁻¹.", "The lowest optical vibration's kinetic energy is 43% Te, 32% O and 25% As, and the highest one's 73% O, 14% Te and 13% As.", "The structure's symmetry forbids piezoelectricity."]}, "run_times": {"this_property": ["r²SCAN DFPT Γ-point phonons, permittivity and Born charges with their ground state (18 atoms, 108 k-points, further k-points of its own for the field's response): 1.8 min on 16 vCPUs (Intel Xeon)."]}}